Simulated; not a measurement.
{"formula": "Zr4GaN2", "space_group": "Cmcm", "property": "surface energy and work function", "of": {"face": "(1 3 0)", "termination": "Ga, with Zr at 0.16 Å beneath it as cut"}, "method": {"name": "r²SCAN on a slab", "program": "dft", "known_error": "In our r²SCAN tests, work functions were 0.2 eV too low on average and up to 0.7 (37 faces of 16 crystals), and five elements' mean surface energies within 21% of measurement; compounds' are untested."}, "notes": ["The surface stress is rough: in our test on one face of a metal, it went from 0.8 to 1.9 N/m with the mesh and the thickness.", "The slab is bare and stoichiometric. A learned potential (PET-OMat) chose its cut and starting positions, from which r²SCAN relaxed it. A reconstruction may have been missed, and no other thickness was tried."], "values": {"surface_energy_J_per_m2": 1.68, "work_function_eV": 3.6, "tensile_surface_stress_averaged_over_directions_N_per_m": 2.6, "outer_atoms_move_out_from_slab_middle_A": {"Ga": 0.21}}, "structure": {"cell": {"a": 3.389, "b": 11.165, "c": 11.583}, "sites": [["Zr", "4a", 0, 0, 0], ["Zr", "4c", 0, 0.4218, 0.25], ["Zr", "8f", 0, 0.2618, 0.6054], ["Ga", "4c", 0, 0.11, 0.25], ["N", "8f", 0, 0.3671, 0.062]], "relaxed_in": "r²SCAN", "starting_structure": "a calculated one from the Alexandria database", "slab": {"atoms": 70, "thickness_A": 12.5, "surface_cell": {"a": 7.55, "b": 11.58, "gamma": 90.0}}}, "ground_state": {"method": "r²SCAN", "program": "dft", "energy_above_hull_meV_per_atom": 35, "magnetic_order": "none"}, "notes_on_the_results": {"notes": ["The cut breaks 29.7 Zr–Zr (2.98 to 3.47 Å), 9.1 Zr–N (2.28 to 2.36 Å) and 6.9 Zr–Ga (2.70 to 2.78 Å) bonds per nm², for the two new faces together."]}, "run_times": {"this_property": ["The learned potential PET-OMat, first guess at the structure, which DFT may not use (14 atoms): 10 s on 4 vCPUs (AMD EPYC).", "The learned potential PET-OMat, screening and relaxations of candidate slabs, 3 runs (at most 112 atoms): from 35 s (1 face) to 7.0 min (14 faces) on 16 vCPUs (AMD EPYC), summing to 8.3 min.", "r²SCAN relaxation in a fixed cell, 2 runs (cell with vacuum, 7 steps): 4 s (14 atoms, 121 k-points) and 7 s (70 atoms, 20 k-points) on one H100 GPU.", "r²SCAN relaxation in a fixed cell (98 atoms, 16 k-points, cell with vacuum, 7 steps): 1.9 min on 16 vCPUs (AMD EPYC).", "r²SCAN single point, 4 runs: from 50 s (14 atoms, 1,536 k-points) to 83 s (70 atoms, 40 k-points, cell with vacuum) on 16 vCPUs (AMD EPYC), summing to 4.7 min.", "r²SCAN single point, 2 runs (14 atoms): 61 s (256 k-points, cell with vacuum) and 63 s (1,040 k-points) on 4 vCPUs.", "Together these used 4.1 vCPU-hours and 11 s of an H100.", "These runs were for 3 cuts of its faces together."]}}